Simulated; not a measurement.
{"material": "Mg on β-Ga₂O₃(010)", "family": "contacts to zinc oxide and gallium oxide", "design": {"semiconductor": "beta-Ga2O3", "face": "(010)", "contact": "Mg"}, "name": "Mg on β-Ga₂O₃(010)", "semiconductor": "beta-Ga2O3", "semiconductor_face": "(010)", "contact": "Mg", "contact_structure": "hcp", "contact_space_group": "P6_3/mmc", "spin": "none, so any magnetic order is left out", "terminating_element": null, "segregated_element": null, "method": "Periodic cells of alternating semiconductor and contact, each with two interfaces and its own orientation of the contact, which takes the strain. The learned potential PET-MAD chose each cell's endings and arrangement. The DFT code then relaxed all but the semiconductor's middle in r²SCAN (PAW, 480 eV). A barrier joins r²SCAN's Fermi level to the bulk's HSE06 band edges through the electrostatic potential in that middle. It and the interface energy are means of the cell's two interfaces. The interface energy is against the bulk semiconductor and the strained contact, whose strain energy is the learned potential's, at the chemical potentials given, which are in the middle of any range that is left free, and against the pure element for any added atoms. That with no reservoir has each cell at the potentials that favour it least, of those that the two crystals allow. A relaxation has settled once its forces are under 0.12 eV/Å and the next step promises under 0.03 eV, or once they are under 0.35 eV/Å and two steps have gained under 0.03 eV.", "check_against_measurements": {"summary": "This method failed its comparison with measurements on such contacts. Against published electron barriers of 28 contacts on ZnO and β-Ga₂O₃, it was 0.57 eV off (root mean square), and 0.28 eV too low on average. The difference between two contacts was 0.75 eV off, which is worse than the 0.25 eV of predicting none, as it makes barriers vary with the metal far more than measured ones do. Compounds and interface energies are unchecked. That comparison came before the search was made to favour stoichiometric faces, and a rerun of most of its cases was still worse than predicting none. The calculated gaps of ZnO and β-Ga₂O₃ are only 2.50 and 4.19 eV, against a measured 3.35 (as quoted in Allen's thesis, University of Canterbury, 2008) and 4.88 (as quoted by Mock et al., Physical Review B 96, 245205, 2017), so hole barriers are probably too low. So these values are this method's, and aren't known to be a real contact's.", "properties": {}}, "notes": ["every interface is clean and at 0 K; the search lets the outer 3 to 4 Å of each crystal mix, which for a reactive metal can take up most or all of the contact, as that may be only 11 Å thick", "the search is short and can miss the lowest arrangement, and the barriers have no image lowering or band bending", "the k-mesh is shifted to leave out the zone's centre, so states at a band's very edge aren't sampled; a negative barrier means that the Fermi level lies in the band, and its size is rough", "in choosing the cells, any more or less O than a stoichiometric face has was priced at whichever end of the semiconductor's range of chemical potentials favours it least"], "caution": "Some of these results are doubtful; see the notes after them.", "electron_barrier_eV": -0.02, "hole_barrier_eV": 4.21, "hse06_band_gap_eV": 4.19, "interface_energy_J_per_m2": -3.46, "interface_energy_with_no_reservoir_J_per_m2": -1.75, "values_are": "means over the cells", "cells_without_a_result": 0, "barrier_standard_error_eV": 0.19, "barrier_standard_error_is": "from the 0.27 eV by which such a contact's cells usually scatter", "chemical_potentials_against_the_elements_eV": {"Ga": -2.61, "O": -1.74, "Mg": 0.0}, "cells": [{"contact_face": "(0001)", "contact_strains_percent": [6.9, 5.4], "area_angstrom2": 69.1, "formula": "Ga52Mg42O87", "electron_barrier_eV": 0.02, "hole_barrier_eV": 4.16, "interface_energy_J_per_m2": -3.8, "k_mesh": [6, 2, 1], "largest_force_eV_per_angstrom": 0.075, "relaxation_settled": true, "thickest_mixed_layer_angstrom": 3.7, "contact_atoms": 42, "contact_atoms_over_3.6_angstrom_from_the_semiconductors": 14, "structure_from_the_learned_potential": {"lattice_angstrom": [[5.808, 0.0, 0.0], [2.884, 11.902, 0.0], [-0.275, -4.892, 34.504]], "species": ["Mg", "Mg", "Mg", "Mg", "Mg", "Mg", "O", "Mg", "Ga", "O", "O", "Ga", "Mg", "Mg", "Mg", "O", "Mg", "O", "O", "O", "Mg", "O", "Ga", "Mg", "Mg", "O", "O", "O", "O", "Ga", "Ga", "Ga", "O", "Ga", "O", "O", "Ga", "O", "O", "O", "Ga", "O", "Ga", "Ga", "O", "Ga", "Ga", "Ga", "Ga", "O", "O", "O", "O", "O", "O", "Ga", "Ga", "Ga", "Ga", "O", "O", "O", "O", "O", "O", "Ga", "Ga", "Ga", "Ga", "O", "O", "O", "O", "O", "O", "Ga", "Ga", "Ga", "Ga", "O", "O", "O", "O", "O", "O", "Ga", "Ga", "Ga", "Ga", "O", "O", "O", "O", "O", "O", "Ga", "Ga", "Ga", "Ga", "O", "O", "O", "O", "O", "O", "Ga", "Ga", "Ga", "Ga", "O", "O", "O", "O", "O", "O", "Ga", "Ga", "Ga", "Ga", "O", "O", "O", "O", "O", "O", "Ga", "Ga", "Ga", "Ga", "O", "O", "O", "O", "O", "O", "O", "Ga", "Ga", "O", "Ga", "Ga", "O", "O", "O", "O", "O", "Mg", "O", "O", "Mg", "Ga", "O", "Mg", "O", "Mg", "Mg", "Mg", "O", "Mg", "O", "Mg", "Mg", "Mg", "Mg", "Mg", "Mg", "Mg", "Mg", "Mg", "Mg", "Mg", "Mg", "Mg", "Mg", "Mg", "Mg", "Mg", "Mg", "Mg", "Mg", "Mg"], "cartesian_positions_angstrom": [[4.457, 4.747, -15.845], [5.997, 7.311, -15.012], [1.575, 4.635, -15.555], [4.721, 10.27, -14.47], [1.455, 1.672, -14.272], [4.465, 2.123, -13.946], [6.101, 8.97, -13.992], [7.878, 8.868, -13.153], [3.288, 6.453, -13.991], [3.653, 9.97, -12.85], [2.803, 2.193, -12.939], [5.452, 4.992, -13.274], [2.453, 4.13, -12.598], [5.135, 8.628, -12.231], [3.26, 11.703, -11.959], [7.003, 8.861, -11.382], [2.762, 1.614, -11.029], [4.595, 0.455, -10.869], [4.823, 11.692, -10.759], [1.992, 3.684, -10.747], [4.512, 5.966, -10.646], [4.426, 7.939, -10.546], [5.901, 3.478, -10.524], [6.696, 10.603, -10.537], [2.56, 8.294, -10.072], [3.003, 5.92, -9.344], [2.673, 10.155, -9.292], [5.901, 6.015, -9.236], [6.17, 2.056, -9.126], [4.312, 10.951, -9.142], [4.637, 1.101, -9.082], [2.895, 4.023, -9.052], [3.062, 2.071, -9.046], [5.618, 7.915, -9.028], [5.816, 9.845, -8.942], [7.402, 8.043, -8.118], [5.82, 4.99, -7.699], [4.208, 4.115, -7.611], [4.406, 11.895, -7.582], [4.394, 0.041, -7.606], [2.968, 6.812, -7.704], [1.587, 3.945, -7.626], [1.485, 1.91, -7.576], [7.372, 10.017, -7.621], [4.506, 7.84, -7.528], [4.365, 10.812, -6.074], [4.402, 1.09, -6.068], [3.004, 4.073, -6.038], [5.659, 7.82, -5.98], [2.755, 9.91, -6.111], [6.001, 1.983, -6.106], [5.959, 9.772, -6.132], [2.816, 2.089, -6.106], [2.826, 5.999, -6.092], [5.902, 5.932, -6.104], [5.802, 4.873, -4.557], [2.89, 7.029, -4.557], [7.328, 10.013, -4.557], [1.364, 1.888, -4.557], [4.192, 3.996, -4.557], [4.5, 7.906, -4.557], [1.58, 3.888, -4.557], [7.111, 8.013, -4.557], [4.309, 0.045, -4.557], [4.382, 11.857, -4.557], [4.339, 10.824, -3.038], [4.352, 1.078, -3.038], [2.982, 4.062, -3.038], [5.709, 7.839, -3.038], [2.729, 9.947, -3.038], [5.962, 1.955, -3.038], [5.926, 9.839, -3.038], [2.766, 2.062, -3.038], [2.847, 5.996, -3.038], [5.844, 5.906, -3.038], [5.802, 4.873, -1.519], [2.89, 7.029, -1.519], [7.328, 10.013, -1.519], [1.364, 1.888, -1.519], [4.192, 3.996, -1.519], [4.5, 7.906, -1.519], [1.58, 3.888, -1.519], [7.111, 8.013, -1.519], [4.309, 0.045, -1.519], [4.382, 11.857, -1.519], [4.339, 10.824, 0.0], [4.352, 1.078, 0.0], [2.982, 4.062, 0.0], [5.709, 7.839, 0.0], [2.729, 9.947, 0.0], [5.962, 1.955, 0.0], [5.926, 9.839, 0.0], [2.766, 2.062, 0.0], [2.847, 5.996, 0.0], [5.844, 5.906, 0.0], [5.802, 4.873, 1.519], [2.89, 7.029, 1.519], [7.328, 10.013, 1.519], [1.364, 1.888, 1.519], [4.192, 3.996, 1.519], [4.5, 7.906, 1.519], [1.58, 3.888, 1.519], [7.111, 8.013, 1.519], [4.309, 0.045, 1.519], [4.382, 11.857, 1.519], [4.339, 10.824, 3.038], [4.352, 1.078, 3.038], [2.982, 4.062, 3.038], [5.709, 7.839, 3.038], [2.729, 9.947, 3.038], [5.962, 1.955, 3.038], [5.926, 9.839, 3.038], [2.766, 2.062, 3.038], [2.847, 5.996, 3.038], [5.844, 5.906, 3.038], [5.802, 4.873, 4.557], [2.89, 7.029, 4.557], [7.328, 10.013, 4.557], [1.364, 1.888, 4.557], [4.192, 3.996, 4.557], [4.5, 7.906, 4.557], [1.58, 3.888, 4.557], [7.111, 8.013, 4.557], [4.309, 0.045, 4.557], [4.382, 11.857, 4.557], [4.372, 10.896, 6.129], [4.372, 0.994, 6.137], [2.988, 4.042, 6.085], [5.714, 7.87, 6.057], [2.818, 9.939, 6.022], [5.958, 1.904, 6.117], [5.967, 9.901, 6.132], [2.8, 2.013, 6.171], [2.896, 5.967, 6.072], [5.77, 5.943, 6.066], [7.191, 7.93, 7.377], [3.08, 7.092, 7.47], [7.466, 9.828, 7.457], [1.509, 3.926, 7.496], [5.718, 4.888, 7.531], [1.378, 2.004, 7.594], [4.53, 8.162, 7.618], [7.216, 11.758, 7.727], [4.201, 11.819, 7.771], [4.101, 4.083, 7.744], [5.911, 2.025, 9.085], [2.833, 0.028, 8.99], [2.654, 1.927, 9.172], [6.104, 5.644, 9.169], [2.072, 4.741, 9.258], [5.637, 0.114, 9.295], [2.931, 6.503, 9.24], [6.958, 7.471, 9.313], [8.033, 9.411, 9.272], [4.271, 2.942, 9.346], [4.236, 9.089, 9.426], [4.584, 6.194, 10.259], [5.2, 10.635, 10.291], [1.375, 2.155, 10.688], [5.503, 7.975, 10.523], [6.966, 9.931, 10.852], [4.387, 11.112, 12.053], [3.309, 4.052, 12.212], [4.549, 1.016, 12.514], [6.205, 4.541, 12.494], [5.653, 7.802, 12.48], [2.696, 7.132, 12.768], [4.523, 6.093, 14.848], [1.874, 4.492, 15.146], [4.551, 3.02, 14.835], [4.488, 9.227, 14.785], [7.189, 7.499, 15.324], [1.605, 1.782, 13.721], [7.517, 10.106, 13.806], [2.798, 6.373, 17.707], [5.646, 4.733, 17.297], [2.888, 2.741, 17.717], [2.626, 9.616, 17.156], [5.548, 8.209, 17.686], [6.045, 1.124, 16.5], [5.989, 11.889, 15.822]]}, "structure_relaxed_in_r2scan": {"lattice_angstrom": [[5.808, 0.0, 0.0], [2.884, 11.902, 0.0], [-0.119, -4.804, 34.54]], "species": ["Mg", "Mg", "Mg", "Mg", "Mg", "Mg", "O", "Mg", "Ga", "O", "O", "Ga", "Mg", "Mg", "Mg", "O", "Mg", "O", "O", "O", "Mg", "O", "Ga", "Mg", "Mg", "O", "O", "O", "O", "Ga", "Ga", "Ga", "O", "Ga", "O", "O", "Ga", "O", "O", "O", "Ga", "O", "Ga", "Ga", "O", "Ga", "Ga", "Ga", "Ga", "O", "O", "O", "O", "O", "O", "Ga", "Ga", "Ga", "Ga", "O", "O", "O", "O", "O", "O", "Ga", "Ga", "Ga", "Ga", "O", "O", "O", "O", "O", "O", "Ga", "Ga", "Ga", "Ga", "O", "O", "O", "O", "O", "O", "Ga", "Ga", "Ga", "Ga", "O", "O", "O", "O", "O", "O", "Ga", "Ga", "Ga", "Ga", "O", "O", "O", "O", "O", "O", "Ga", "Ga", "Ga", "Ga", "O", "O", "O", "O", "O", "O", "Ga", "Ga", "Ga", "Ga", "O", "O", "O", "O", "O", "O", "Ga", "Ga", "Ga", "Ga", "O", "O", "O", "O", "O", "O", "O", "Ga", "Ga", "O", "Ga", "Ga", "O", "O", "O", "O", "O", "Mg", "O", "O", "Mg", "Ga", "O", "Mg", "O", "Mg", "Mg", "Mg", "O", "Mg", "O", "Mg", "Mg", "Mg", "Mg", "Mg", "Mg", "Mg", "Mg", "Mg", "Mg", "Mg", "Mg", "Mg", "Mg", "Mg", "Mg", "Mg", "Mg", "Mg", "Mg", "Mg"], "cartesian_positions_angstrom": [[4.48, 4.7, -15.658], [5.863, 7.386, -15.084], [1.628, 4.79, -15.47], [4.721, 10.36, -14.479], [1.431, 1.839, -14.15], [4.416, 1.958, -13.93], [6.066, 9.011, -14.014], [7.866, 8.898, -13.241], [3.417, 6.443, -13.813], [3.639, 10.011, -12.867], [2.843, 2.224, -12.844], [5.677, 5.119, -13.214], [2.497, 4.167, -12.528], [5.123, 8.637, -12.284], [3.207, 11.736, -11.957], [7.003, 8.864, -11.442], [2.686, 1.584, -10.977], [4.545, 0.355, -10.773], [4.746, 11.635, -10.706], [1.966, 3.714, -10.694], [4.569, 5.952, -10.664], [4.474, 7.942, -10.568], [5.846, 3.359, -10.796], [6.651, 10.518, -10.499], [2.565, 8.12, -10.267], [2.934, 6.078, -9.317], [2.644, 9.897, -9.188], [5.866, 6.068, -9.175], [6.106, 2.1, -9.107], [4.22, 10.849, -9.132], [4.601, 1.121, -9.067], [2.862, 4.077, -9.076], [3.002, 2.059, -8.999], [5.501, 7.912, -8.953], [5.781, 9.806, -8.896], [7.128, 7.987, -7.649], [5.803, 4.97, -7.706], [4.168, 4.14, -7.634], [4.348, 11.865, -7.606], [4.379, 0.012, -7.606], [2.852, 6.876, -7.637], [1.584, 3.959, -7.609], [1.48, 1.896, -7.632], [7.328, 9.98, -7.572], [4.382, 7.893, -7.463], [4.346, 10.821, -6.085], [4.4, 1.071, -6.088], [3.0, 4.064, -6.068], [5.7, 7.819, -6.035], [2.734, 9.944, -6.066], [6.004, 1.961, -6.099], [5.931, 9.823, -6.057], [2.808, 2.074, -6.092], [2.805, 5.973, -6.054], [5.841, 5.903, -6.09], [5.802, 4.873, -4.557], [2.89, 7.029, -4.557], [7.328, 10.013, -4.557], [1.364, 1.888, -4.557], [4.192, 3.996, -4.557], [4.5, 7.906, -4.557], [1.58, 3.888, -4.557], [7.111, 8.013, -4.557], [4.309, 0.045, -4.557], [4.382, 11.857, -4.557], [4.339, 10.824, -3.038], [4.352, 1.078, -3.038], [2.982, 4.062, -3.038], [5.709, 7.839, -3.038], [2.729, 9.947, -3.038], [5.962, 1.955, -3.038], [5.926, 9.839, -3.038], [2.766, 2.062, -3.038], [2.847, 5.996, -3.038], [5.844, 5.906, -3.038], [5.802, 4.873, -1.519], [2.89, 7.029, -1.519], [7.328, 10.013, -1.519], [1.364, 1.888, -1.519], [4.192, 3.996, -1.519], [4.5, 7.906, -1.519], [1.58, 3.888, -1.519], [7.111, 8.013, -1.519], [4.309, 0.045, -1.519], [4.382, 11.857, -1.519], [4.339, 10.824, 0.0], [4.352, 1.078, 0.0], [2.982, 4.062, 0.0], [5.709, 7.839, 0.0], [2.729, 9.947, 0.0], [5.962, 1.955, 0.0], [5.926, 9.839, 0.0], [2.766, 2.062, 0.0], [2.847, 5.996, 0.0], [5.844, 5.906, 0.0], [5.802, 4.873, 1.519], [2.89, 7.029, 1.519], [7.328, 10.013, 1.519], [1.364, 1.888, 1.519], [4.192, 3.996, 1.519], [4.5, 7.906, 1.519], [1.58, 3.888, 1.519], [7.111, 8.013, 1.519], [4.309, 0.045, 1.519], [4.382, 11.857, 1.519], [4.339, 10.824, 3.038], [4.352, 1.078, 3.038], [2.982, 4.062, 3.038], [5.709, 7.839, 3.038], [2.729, 9.947, 3.038], [5.962, 1.955, 3.038], [5.926, 9.839, 3.038], [2.766, 2.062, 3.038], [2.847, 5.996, 3.038], [5.844, 5.906, 3.038], [5.802, 4.873, 4.557], [2.89, 7.029, 4.557], [7.328, 10.013, 4.557], [1.364, 1.888, 4.557], [4.192, 3.996, 4.557], [4.5, 7.906, 4.557], [1.58, 3.888, 4.557], [7.111, 8.013, 4.557], [4.309, 0.045, 4.557], [4.382, 11.857, 4.557], [4.372, 10.896, 6.142], [4.376, 0.998, 6.152], [3.015, 4.036, 6.119], [5.68, 7.877, 6.097], [2.811, 9.946, 6.004], [5.968, 1.903, 6.101], [5.961, 9.895, 6.101], [2.79, 2.008, 6.122], [2.903, 5.964, 6.054], [5.789, 5.953, 6.037], [7.149, 7.926, 7.389], [3.027, 7.062, 7.491], [7.479, 9.82, 7.461], [1.565, 3.941, 7.527], [5.764, 4.893, 7.504], [1.387, 2.015, 7.612], [4.461, 8.171, 7.59], [7.212, 11.754, 7.688], [4.209, 11.836, 7.745], [4.211, 3.977, 7.614], [5.917, 2.034, 9.089], [2.839, 0.011, 8.975], [2.659, 1.904, 9.148], [6.025, 5.659, 9.135], [1.928, 4.734, 9.438], [5.63, 0.141, 9.311], [2.873, 6.433, 9.21], [6.919, 7.486, 9.39], [8.017, 9.387, 9.253], [4.256, 2.972, 9.318], [4.216, 9.073, 9.454], [4.512, 6.124, 10.275], [5.267, 10.592, 10.265], [1.411, 2.142, 10.734], [5.356, 7.89, 10.51], [7.118, 10.082, 10.894], [4.463, 11.034, 12.06], [3.334, 4.052, 12.258], [4.65, 0.982, 12.536], [6.254, 4.657, 12.603], [5.621, 7.873, 12.442], [2.652, 7.317, 12.68], [4.396, 6.134, 14.833], [1.846, 4.378, 15.333], [4.554, 2.968, 14.939], [4.535, 9.299, 14.88], [7.163, 7.461, 15.354], [1.69, 1.666, 13.813], [7.511, 10.179, 13.898], [2.665, 6.366, 17.861], [5.512, 4.811, 17.328], [2.908, 2.808, 17.94], [2.67, 9.646, 17.304], [5.567, 8.245, 17.821], [6.106, 1.091, 16.572], [6.032, 11.831, 16.079]]}}, {"contact_face": "(10-11)", "contact_strains_percent": [-2.3, -4.8], "area_angstrom2": 69.1, "formula": "Ga56Mg48O92", "electron_barrier_eV": -0.07, "hole_barrier_eV": 4.26, "interface_energy_J_per_m2": -3.12, "rough_electron_barriers_at_the_semiconductors_upper_and_lower_faces_from_the_field_in_its_middle_eV": [-0.14, 0.0], "k_mesh": [6, 2, 1], "largest_force_eV_per_angstrom": 0.062, "relaxation_settled": true, "thickest_mixed_layer_angstrom": 3.3, "contact_atoms": 48, "contact_atoms_over_3.6_angstrom_from_the_semiconductors": 23, "structure_from_the_learned_potential": {"lattice_angstrom": [[5.808, 0.0, 0.0], [2.884, 11.902, 0.0], [-3.311, -6.594, 37.335]], "species": ["Mg", "Mg", "Mg", "Mg", "Mg", "Mg", "Mg", "Mg", "O", "Ga", "Mg", "Mg", "O", "Mg", "O", "O", "Mg", "Mg", "Mg", "O", "O", "O", "Mg", "Mg", "Ga", "O", "O", "O", "Ga", "Ga", "O", "O", "Ga", "Ga", "O", "O", "O", "O", "Ga", "Ga", "O", "O", "Ga", "Ga", "O", "Ga", "Ga", "Ga", "Ga", "O", "O", "O", "O", "O", "O", "Ga", "Ga", "Ga", "Ga", "O", "O", "O", "O", "O", "O", "Ga", "Ga", "Ga", "Ga", "O", "O", "O", "O", "O", "O", "Ga", "Ga", "Ga", "Ga", "O", "O", "O", "O", "O", "O", "Ga", "Ga", "Ga", "Ga", "O", "O", "O", "O", "O", "O", "Ga", "Ga", "Ga", "Ga", "O", "O", "O", "O", "O", "O", "Ga", "Ga", "Ga", "Ga", "O", "O", "O", "O", "O", "O", "Ga", "Ga", "Ga", "Ga", "O", "O", "O", "O", "O", "O", "Ga", "Ga", "Ga", "Ga", "O", "O", "O", "O", "O", "O", "Ga", "Ga", "O", "O", "Ga", "O", "O", "Ga", "O", "O", "O", "Ga", "O", "O", "Ga", "Ga", "O", "Ga", "O", "O", "Mg", "Ga", "Ga", "Mg", "O", "O", "O", "O", "O", "Mg", "O", "Mg", "Mg", "Mg", "Mg", "Mg", "O", "Mg", "Mg", "Mg", "Mg", "Mg", "Mg", "Mg", "Mg", "Mg", "Mg", "Mg", "Mg", "Mg", "Mg", "Mg", "Mg", "Mg", "Mg", "Mg", "Mg", "Mg", "Mg", "Mg", "Mg"], "cartesian_positions_angstrom": [[1.671, 4.469, -15.51], [6.594, 7.47, -15.297], [5.09, 10.527, -14.656], [4.473, 3.178, -14.89], [5.042, 0.078, -14.886], [1.655, 1.778, -14.172], [3.742, 6.347, -14.146], [2.388, 9.314, -13.578], [5.003, 6.353, -12.664], [1.061, 5.704, -13.061], [2.887, 3.759, -12.369], [5.774, 8.18, -12.336], [1.546, 2.109, -12.09], [0.429, 0.206, -11.966], [7.469, 9.114, -11.751], [4.271, 3.908, -10.914], [2.806, 1.205, -10.942], [6.062, 3.091, -10.867], [4.555, 5.958, -10.769], [4.778, 11.4, -10.811], [4.614, 0.414, -10.818], [4.882, 8.075, -10.609], [2.977, 8.455, -10.463], [6.757, 10.487, -10.604], [1.607, 5.475, -10.455], [2.878, 6.658, -9.581], [2.73, 9.953, -9.188], [5.922, 5.97, -9.23], [2.974, 3.827, -9.227], [4.341, 10.827, -9.1], [6.147, 2.086, -9.151], [2.999, 1.933, -9.11], [4.665, 1.091, -9.019], [5.678, 7.934, -8.92], [5.94, 9.864, -8.919], [4.131, 4.176, -7.74], [4.381, 11.877, -7.608], [4.414, 0.029, -7.578], [2.885, 6.976, -7.687], [5.823, 4.865, -7.654], [7.128, 7.994, -7.618], [4.461, 7.892, -7.527], [1.451, 1.903, -7.575], [7.364, 10.008, -7.548], [1.586, 3.885, -7.539], [4.362, 10.822, -6.062], [4.387, 1.091, -6.044], [2.968, 4.094, -6.061], [5.718, 7.814, -6.001], [2.764, 9.916, -6.082], [5.986, 1.976, -6.109], [5.942, 9.829, -6.081], [2.816, 2.08, -6.127], [2.827, 6.017, -6.129], [5.84, 5.891, -6.119], [5.802, 4.873, -4.557], [2.89, 7.029, -4.557], [7.328, 10.013, -4.557], [1.364, 1.888, -4.557], [4.192, 3.996, -4.557], [4.5, 7.906, -4.557], [1.58, 3.888, -4.557], [7.111, 8.013, -4.557], [4.309, 0.045, -4.557], [4.382, 11.857, -4.557], [4.339, 10.824, -3.038], [4.352, 1.078, -3.038], [2.982, 4.062, -3.038], [5.709, 7.839, -3.038], [2.729, 9.947, -3.038], [5.962, 1.955, -3.038], [5.926, 9.839, -3.038], [2.766, 2.062, -3.038], [2.847, 5.996, -3.038], [5.844, 5.906, -3.038], [5.802, 4.873, -1.519], [2.89, 7.029, -1.519], [7.328, 10.013, -1.519], [1.364, 1.888, -1.519], [4.192, 3.996, -1.519], [4.5, 7.906, -1.519], [1.58, 3.888, -1.519], [7.111, 8.013, -1.519], [4.309, 0.045, -1.519], [4.382, 11.857, -1.519], [4.339, 10.824, 0.0], [4.352, 1.078, 0.0], [2.982, 4.062, 0.0], [5.709, 7.839, 0.0], [2.729, 9.947, 0.0], [5.962, 1.955, 0.0], [5.926, 9.839, 0.0], [2.766, 2.062, 0.0], [2.847, 5.996, 0.0], [5.844, 5.906, 0.0], [5.802, 4.873, 1.519], [2.89, 7.029, 1.519], [7.328, 10.013, 1.519], [1.364, 1.888, 1.519], [4.192, 3.996, 1.519], [4.5, 7.906, 1.519], [1.58, 3.888, 1.519], [7.111, 8.013, 1.519], [4.309, 0.045, 1.519], [4.382, 11.857, 1.519], [4.339, 10.824, 3.038], [4.352, 1.078, 3.038], [2.982, 4.062, 3.038], [5.709, 7.839, 3.038], [2.729, 9.947, 3.038], [5.962, 1.955, 3.038], [5.926, 9.839, 3.038], [2.766, 2.062, 3.038], [2.847, 5.996, 3.038], [5.844, 5.906, 3.038], [5.802, 4.873, 4.557], [2.89, 7.029, 4.557], [7.328, 10.013, 4.557], [1.364, 1.888, 4.557], [4.192, 3.996, 4.557], [4.5, 7.906, 4.557], [1.58, 3.888, 4.557], [7.111, 8.013, 4.557], [4.309, 0.045, 4.557], [4.382, 11.857, 4.557], [4.36, 10.849, 6.096], [4.344, 1.104, 6.046], [2.984, 4.084, 6.042], [5.706, 7.811, 6.022], [2.759, 9.939, 6.065], [5.941, 2.005, 6.062], [5.927, 9.82, 6.072], [2.758, 2.094, 6.129], [2.848, 5.994, 6.111], [5.857, 5.887, 6.124], [7.345, 10.048, 7.504], [1.327, 1.907, 7.533], [7.125, 7.952, 7.594], [4.228, 4.029, 7.624], [5.83, 4.914, 7.688], [4.478, 7.832, 7.63], [4.305, 0.076, 7.579], [2.876, 6.955, 7.678], [1.587, 3.906, 7.707], [4.337, 11.882, 7.673], [5.874, 9.895, 8.835], [5.8, 7.962, 8.966], [5.904, 2.0, 9.048], [2.699, 9.827, 9.04], [3.105, 3.989, 9.104], [4.259, 10.73, 9.148], [2.785, 2.094, 9.158], [4.344, 1.036, 9.129], [2.725, 5.906, 9.265], [5.685, 5.998, 9.282], [7.134, 10.029, 10.408], [1.315, 1.908, 10.5], [6.999, 5.691, 10.728], [4.142, 6.114, 10.647], [4.345, 0.08, 10.703], [6.159, 8.344, 10.834], [1.236, 3.764, 10.969], [3.965, 4.139, 10.924], [4.411, 10.866, 11.05], [4.633, 9.102, 11.979], [3.577, 7.452, 11.947], [2.851, 0.22, 11.996], [5.43, 3.49, 12.119], [2.938, 11.961, 12.024], [7.401, 7.666, 12.305], [2.65, 3.689, 12.405], [2.985, 5.018, 13.778], [4.04, 6.633, 13.673], [0.819, 2.046, 14.848], [7.073, 5.3, 14.712], [4.6, 10.901, 14.854], [1.624, 10.244, 13.931], [3.756, 1.272, 14.58], [5.966, 8.05, 15.189], [4.206, 4.119, 15.072], [-0.731, -0.585, 16.665], [3.037, 8.46, 15.946], [4.937, 2.428, 17.556], [4.232, 6.04, 17.537], [5.544, 9.591, 17.724], [7.104, 6.636, 17.637], [1.973, 0.76, 17.711], [2.015, 3.736, 17.334], [4.394, -0.106, 19.46], [2.662, 8.902, 19.028], [3.284, 3.119, 20.064], [2.682, 6.2, 20.405], [1.531, -1.058, 20.391], [5.596, 7.595, 20.122], [0.413, 1.838, 20.847], [5.999, 4.585, 19.741]]}, "structure_relaxed_in_r2scan": {"lattice_angstrom": [[5.808, 0.0, 0.0], [2.884, 11.902, 0.0], [-3.175, -6.602, 37.583]], "species": ["Mg", "Mg", "Mg", "Mg", "Mg", "Mg", "Mg", "Mg", "O", "Ga", "Mg", "Mg", "O", "Mg", "O", "O", "Mg", "Mg", "Mg", "O", "O", "O", "Mg", "Mg", "Ga", "O", "O", "O", "Ga", "Ga", "O", "O", "Ga", "Ga", "O", "O", "O", "O", "Ga", "Ga", "O", "O", "Ga", "Ga", "O", "Ga", "Ga", "Ga", "Ga", "O", "O", "O", "O", "O", "O", "Ga", "Ga", "Ga", "Ga", "O", "O", "O", "O", "O", "O", "Ga", "Ga", "Ga", "Ga", "O", "O", "O", "O", "O", "O", "Ga", "Ga", "Ga", "Ga", "O", "O", "O", "O", "O", "O", "Ga", "Ga", "Ga", "Ga", "O", "O", "O", "O", "O", "O", "Ga", "Ga", "Ga", "Ga", "O", "O", "O", "O", "O", "O", "Ga", "Ga", "Ga", "Ga", "O", "O", "O", "O", "O", "O", "Ga", "Ga", "Ga", "Ga", "O", "O", "O", "O", "O", "O", "Ga", "Ga", "Ga", "Ga", "O", "O", "O", "O", "O", "O", "Ga", "Ga", "O", "O", "Ga", "O", "O", "Ga", "O", "O", "O", "Ga", "O", "O", "Ga", "Ga", "O", "Ga", "O", "O", "Mg", "Ga", "Ga", "Mg", "O", "O", "O", "O", "O", "Mg", "O", "Mg", "Mg", "Mg", "Mg", "Mg", "O", "Mg", "Mg", "Mg", "Mg", "Mg", "Mg", "Mg", "Mg", "Mg", "Mg", "Mg", "Mg", "Mg", "Mg", "Mg", "Mg", "Mg", "Mg", "Mg", "Mg", "Mg", "Mg", "Mg", "Mg"], "cartesian_positions_angstrom": [[1.771, 4.429, -15.632], [6.527, 7.44, -15.346], [5.075, 10.466, -14.672], [4.651, 3.213, -14.767], [5.012, 0.157, -14.889], [1.707, 1.764, -14.149], [3.549, 6.424, -14.062], [2.351, 9.372, -13.619], [4.907, 6.331, -12.665], [0.825, 5.386, -13.111], [2.933, 3.771, -12.388], [5.831, 8.073, -12.368], [1.57, 2.089, -12.078], [0.397, 0.182, -12.019], [7.476, 9.085, -11.768], [4.24, 3.882, -10.836], [2.799, 1.199, -10.93], [6.043, 3.093, -10.942], [4.548, 5.952, -10.75], [4.738, 11.402, -10.796], [4.596, 0.36, -10.772], [4.924, 8.073, -10.614], [3.0, 8.448, -10.503], [6.633, 10.454, -10.714], [1.583, 5.48, -10.49], [2.883, 6.682, -9.542], [2.784, 9.876, -9.127], [5.9, 5.982, -9.174], [3.002, 3.84, -9.253], [4.345, 10.816, -9.095], [6.117, 2.12, -9.149], [2.979, 1.933, -9.074], [4.66, 1.084, -9.031], [5.673, 7.933, -8.917], [5.963, 9.87, -8.926], [4.135, 4.148, -7.706], [4.382, 11.883, -7.606], [4.428, 0.023, -7.576], [2.884, 6.998, -7.69], [5.818, 4.874, -7.648], [7.112, 7.998, -7.568], [4.466, 7.91, -7.504], [1.446, 1.916, -7.606], [7.39, 10.001, -7.577], [1.563, 3.881, -7.49], [4.364, 10.829, -6.078], [4.384, 1.082, -6.062], [2.972, 4.094, -6.096], [5.719, 7.823, -6.023], [2.76, 9.934, -6.059], [5.99, 1.95, -6.088], [5.947, 9.843, -6.05], [2.81, 2.069, -6.093], [2.831, 6.023, -6.118], [5.83, 5.894, -6.094], [5.802, 4.873, -4.557], [2.89, 7.029, -4.557], [7.328, 10.013, -4.557], [1.364, 1.888, -4.557], [4.192, 3.996, -4.557], [4.5, 7.906, -4.557], [1.58, 3.888, -4.557], [7.111, 8.013, -4.557], [4.309, 0.045, -4.557], [4.382, 11.857, -4.557], [4.339, 10.824, -3.038], [4.352, 1.078, -3.038], [2.982, 4.062, -3.038], [5.709, 7.839, -3.038], [2.729, 9.947, -3.038], [5.962, 1.955, -3.038], [5.926, 9.839, -3.038], [2.766, 2.062, -3.038], [2.847, 5.996, -3.038], [5.844, 5.906, -3.038], [5.802, 4.873, -1.519], [2.89, 7.029, -1.519], [7.328, 10.013, -1.519], [1.364, 1.888, -1.519], [4.192, 3.996, -1.519], [4.5, 7.906, -1.519], [1.58, 3.888, -1.519], [7.111, 8.013, -1.519], [4.309, 0.045, -1.519], [4.382, 11.857, -1.519], [4.339, 10.824, 0.0], [4.352, 1.078, 0.0], [2.982, 4.062, 0.0], [5.709, 7.839, 0.0], [2.729, 9.947, 0.0], [5.962, 1.955, 0.0], [5.926, 9.839, 0.0], [2.766, 2.062, 0.0], [2.847, 5.996, 0.0], [5.844, 5.906, 0.0], [5.802, 4.873, 1.519], [2.89, 7.029, 1.519], [7.328, 10.013, 1.519], [1.364, 1.888, 1.519], [4.192, 3.996, 1.519], [4.5, 7.906, 1.519], [1.58, 3.888, 1.519], [7.111, 8.013, 1.519], [4.309, 0.045, 1.519], [4.382, 11.857, 1.519], [4.339, 10.824, 3.038], [4.352, 1.078, 3.038], [2.982, 4.062, 3.038], [5.709, 7.839, 3.038], [2.729, 9.947, 3.038], [5.962, 1.955, 3.038], [5.926, 9.839, 3.038], [2.766, 2.062, 3.038], [2.847, 5.996, 3.038], [5.844, 5.906, 3.038], [5.802, 4.873, 4.557], [2.89, 7.029, 4.557], [7.328, 10.013, 4.557], [1.364, 1.888, 4.557], [4.192, 3.996, 4.557], [4.5, 7.906, 4.557], [1.58, 3.888, 4.557], [7.111, 8.013, 4.557], [4.309, 0.045, 4.557], [4.382, 11.857, 4.557], [4.362, 10.856, 6.119], [4.348, 1.105, 6.056], [2.98, 4.087, 6.072], [5.701, 7.819, 6.045], [2.756, 9.956, 6.046], [5.951, 1.987, 6.037], [5.927, 9.826, 6.041], [2.758, 2.087, 6.086], [2.852, 6.001, 6.093], [5.851, 5.892, 6.103], [7.357, 10.054, 7.524], [1.329, 1.918, 7.54], [7.121, 7.958, 7.572], [4.234, 4.038, 7.595], [5.839, 4.92, 7.684], [4.472, 7.839, 7.604], [4.303, 0.074, 7.56], [2.872, 6.952, 7.679], [1.598, 3.921, 7.633], [4.33, 11.889, 7.669], [5.879, 9.906, 8.817], [5.786, 7.97, 8.958], [5.869, 2.042, 8.983], [2.72, 9.834, 9.021], [3.154, 3.982, 9.126], [4.275, 10.763, 9.193], [2.771, 2.104, 9.092], [4.336, 1.042, 9.121], [2.746, 5.9, 9.23], [5.702, 5.997, 9.243], [7.144, 9.996, 10.422], [1.268, 1.913, 10.469], [7.016, 5.696, 10.709], [4.152, 6.131, 10.65], [4.329, 0.052, 10.648], [6.09, 8.32, 10.8], [1.265, 3.78, 10.9], [3.991, 4.154, 10.877], [4.409, 10.868, 11.068], [4.603, 9.107, 12.04], [3.548, 7.449, 11.94], [2.857, 0.239, 11.983], [5.449, 3.513, 12.141], [2.906, 11.993, 12.03], [7.377, 7.675, 12.323], [2.662, 3.619, 12.392], [3.004, 4.978, 13.749], [4.068, 6.595, 13.634], [0.818, 2.104, 14.813], [7.078, 5.282, 14.654], [4.597, 10.921, 14.948], [1.606, 10.215, 13.884], [3.769, 1.293, 14.511], [5.965, 7.981, 15.221], [4.228, 4.157, 15.095], [-0.846, -0.61, 16.663], [3.041, 8.404, 15.971], [4.916, 2.407, 17.568], [4.237, 5.976, 17.648], [5.53, 9.517, 17.827], [7.103, 6.597, 17.727], [1.888, 0.706, 17.856], [2.003, 3.704, 17.307], [4.4, -0.101, 19.522], [2.705, 8.892, 19.046], [3.258, 3.056, 20.102], [2.736, 6.222, 20.575], [1.576, -1.138, 20.617], [5.651, 7.612, 20.293], [0.415, 1.786, 21.066], [6.017, 4.548, 19.883]]}}], "notes_on_the_results": {"notes": ["in cells 1 and 2 one or more of the contact's atoms have at least four O neighbours, as in their oxide, which the mixed layer's thickness can miss; the barrier is that of this reacted interface", "in cells 1 and 2 the two interfaces together hold much more O than the semiconductor's formula gives, as the search could add and remove atoms; a real contact with less O to draw on could have another barrier", "at electron barriers under 0.31 eV the Fermi level is inside r²SCAN's own conduction band, whose electrons may hold the barrier up", "in all of its cells the two crystals have mixed, so the interface isn't abrupt: the barrier there is that of the mixed layer found, and not of the contact's own crystal and face, and the interface energy includes the heat of that reaction, as far as this thin cell and short search let it go", "the search could add or remove atoms at the chemical potentials given, as if from a reservoir, and the interface energy includes what that gained; had the two crystals been their only source, with pure elements left over, the same cells would give −1.75 J/m², or less if those elements reacted in turn", "in cell 2 the thin contact has sheared, changed its structure or lost its order, as most atoms in its middle have left its crystal's sites, and the interface energy includes what that gained", "the valence edge is the highest level on the k-mesh, without spin–orbit coupling, so the gap and the hole barrier may be a little over this method's converged values"]}, "run_times": ["structure search with the learned potential PET-MAD, 3 runs (181 to 196 atoms): 1,130 to 1,479 s each on 16 vCPUs (AMD EPYC).", "r²SCAN relaxation, 2 runs (181 to 196 atoms): 184 to 526 s each on 16 vCPUs (Intel Xeon).", "r²SCAN single point (181 atoms): 1,140 s on 16 vCPUs (Intel Xeon).", "r²SCAN single point (196 atoms): 309 s on 16 vCPUs (Intel Xeon)."]}